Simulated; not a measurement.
{"formula": "ErPdSb", "space_group": "F-43m", "property": "relaxed structure and ground state", "method": {"name": "SCAN", "program": "VASP 6.6.1", "in_general": "The crystal is relaxed with density functional theory in VASP, a plane-wave PAW code, using SCAN, a meta-GGA functional, with spin. DFT starts from a learned potential's guess (PET-MAD or PET-OMat) where that lies near the starting structure, and from the starting structure too where the guess goes far. A few collinear magnetic orders are tried wherever a moment survives, and the relaxation keeps the starting symmetry unless such an order lowers it. All this is at 0 K, for perfectly ordered crystals, without zero-point energy, spin–orbit coupling, a Hubbard U or long-range dispersion forces. VASP gives the energies, forces and stresses, and our own optimiser moves the atoms and the cell, with the stress corrected for the finite cutoff.", "caveats": ["Holding 4f in the core can leave false steps in formation energy against La and Lu, which keep it in the valence. We haven't measured them in SCAN. A frozen 4f shell overstates the lanthanides' contraction. In our r²SCAN tests against measured cells, insulators' volumes were typically 2% too large with Pr or Nd and 1 to 2% too small with Dy to Tm, against 0.5% too large with Y, La or Lu.", "Our PAW files hold the 4f electrons of Er in the core, as those of a trivalent ion, so its 4f moments and levels are left out unless a method treats that shell by name."]}, "notes": ["Er is calculated as trivalent, with its 4f electrons held in the core, so their moment and levels are left out.", "Holding 4f in the core can leave false steps in formation energy against La and Lu, which keep it in the valence. We haven't measured them in SCAN. A frozen 4f shell overstates the lanthanides' contraction. In our r²SCAN tests against measured cells, insulators' volumes were typically 2% too large with Pr or Nd and 1 to 2% too small with Dy to Tm, against 0.5% too large with Y, La or Lu."], "structure": {"cell": {"a": 6.462}, "sites": [["Er", "4a", 0, 0, 0], ["Pd", "4c", 0.25, 0.25, 0.25], ["Sb", "4b", 0.5, 0.5, 0.5]], "relaxed_in": "SCAN", "starting_structure": "a calculated one from the Materials Project", "before_relaxation": {"space_group": "F-43m", "cell": {"a": 6.524}, "sites": [["Er", "4a", 0, 0, 0], ["Pd", "4c", 0.25, 0.25, 0.25], ["Sb", "4b", 0.5, 0.5, 0.5]]}}, "values": {"volume_Å3_per_atom": 22.49, "density_g_per_cm3": 9.73, "formation_energy_eV_per_atom": -1.278, "band_gap_eV": 0.36, "least_direct_gap_eV": 0.95, "magnetic_order_without_4f_moments": "none"}, "notes_on_the_results": {"notes": ["Relaxed ErPdSb: space group F-43m, 3 atoms in the primitive cell, 22.49 Å³ per atom, 9.73 g/cm³", "Neighbours: Er has 4 Pd at 2.80 Å and 6 Sb at 3.23 Å. Pd has 4 Er at 2.80 Å and 4 Sb at 2.80 Å. Sb has 4 Pd at 2.80 Å and 6 Er at 3.23 Å.", "Formation energy: −1.278 eV per atom, from hcp Er (space group P6_3/mmc, with weak ferromagnetic 5d moments in SCAN), fcc Pd (space group Fm-3m, ferromagnetic in SCAN, unlike the real metal) and rhombohedral Sb (space group R-3m).", "Magnetism: no moments survive from a start with parallel spins. Er's 4f moment is left out, since its 4f electrons are held in the core.", "Band gap (SCAN): 0.36 eV, indirect, from Γ to X. The least direct gap is 0.95 eV, at Γ."]}, "run_times": {"this_calculation": ["VASP, SCAN single point, 3 runs (3 atoms): from 44 s (7×7×7 k-mesh) to 64 s (8×8×8 k-mesh) on 4 vCPUs (AMD EPYC), summing to 2.6 min.", "The learned potential PET-OMat, finite-difference Hessian to precondition DFT's relaxation (3 atoms): 15 s on 4 vCPUs (AMD EPYC).", "VASP, SCAN relaxation (3 atoms, 5×5×5 k-mesh, 3 steps): 1.8 min on 4 vCPUs (AMD EPYC).", "VASP, SCAN single point with band energies (3 atoms, 7×7×7 k-mesh, bands at 81 k-points): 2.2 min on 4 vCPUs (AMD EPYC).", "Together these used 27 vCPU-minutes."]}}